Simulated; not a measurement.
{"formula": "Mn4Co8GaSi3", "space_group": "R-3m", "property": "relaxed structure and formation energy", "method": {"name": "r²SCAN", "program": "dft", "known_error": "On magnetic metals in our tests, it missed measured formation enthalpies by 0.08 eV per atom and volumes by 2% on average. Its competing phases and elements may have used any of our builds. Put on one zero, their energies agreed within 0.13 meV per atom in nine of ten, but about one magnetic run in fifty ended in another state."}, "notes": ["A learned potential took the relaxation's first steps, and DFT finished it. No distortion of lower symmetry was looked for, except any that an order of spins or orbitals brings, so the crystal may be unstable against one.", "The hull is built from a list of measured and predicted phases of these elements, in the same method. Most of those were relaxed by a learned potential and then loosely by DFT, which in a few left the potential's cell as it was.", "In our tests the cohesive energies of 22 transition metals missed by 0.4 eV per atom on average, and a compound carries its elements' errors in proportion.", "The states at the Fermi level are averaged over about 0.1 eV.", "A label such as Mn1 counts that element's sites, in the structure's order.", "Our list of phases has no other structure of this formula, so none was compared.", "r²SCAN puts the magnetic metals Cr, Fe and Co too low in energy beside many of their compounds, so one that has been made can seem unstable, most of all where that element is among its competing phases. In our tests, the formation energies of CoSb, Co₂P, Zr₂Co, HfCo₂, FeGe, FeSi and Cr₃Si lay about 0.1 to 0.2 eV per atom above measured ones, but those of Pt's alloys with Cr or Fe (CrPt₃, FePt, FePt₃ and Fe₃Pt) lay about as far below.", "r²SCAN can give a metal moments that are too large, or that the real one lacks, and can choose the wrong order."], "structure": {"cell": {"a": 3.962, "c": 38.84}, "sites": [["Mn", "6c", 0, 0, 0.1254], ["Mn", "6c", 0, 0, 0.3751], ["Co", "6c", 0, 0, 0.0642], ["Co", "6c", 0, 0, 0.1875], ["Co", "6c", 0, 0, 0.3109], ["Co", "6c", 0, 0, 0.4379], ["Ga", "3a", 0, 0, 0], ["Si", "3b", 0, 0, 0.5], ["Si", "6c", 0, 0, 0.2498]], "relaxed_in": "r²SCAN", "before_relaxation": {"source": "a calculated one, made by putting other elements into a structure from the Materials Project or the Crystallography Open Database and relaxing it with the learned potential PET-OMat", "space_group": "R-3m", "cell": {"a": 3.999, "c": 39.173}, "sites": [["Mn", "6c", 0, 0, 0.1254], ["Mn", "6c", 0, 0, 0.3752], ["Co", "6c", 0, 0, 0.0643], ["Co", "6c", 0, 0, 0.1874], ["Co", "6c", 0, 0, 0.3108], ["Co", "6c", 0, 0, 0.4381], ["Ga", "3a", 0, 0, 0], ["Si", "3b", 0, 0, 0.5], ["Si", "6c", 0, 0, 0.2496]]}}, "values": {"formation_energy_eV_per_atom": -0.428, "energy_above_hull_meV_per_atom": 0, "cohesive_energy_eV_per_atom": 4.65, "band_gap_eV": 0.0, "states_at_fermi_level_per_eV_per_atom": 0.36, "unenhanced_sommerfeld_coefficient_mJ_per_K2_per_mol_of_atoms": 0.85, "density_g_per_cm3": 7.97, "volume_Å3_per_atom": 11.0, "magnetic_order": "ferromagnetic", "kind_of_order_is_decided_in_this_method": true, "net_moment_μB_per_formula_unit": 19.07, "dimensions_of_bonding": 3, "is_polar": false, "nearest_neighbours_Å": {"Co–Si": 2.38, "Mn–Co": 2.38, "Co–Ga": 2.45}, "neighbours": {"Mn1": "8 Co at 2.38 to 2.43 Å and 6 Si (3 at 2.79 and 3 at 2.81 Å)", "Mn2": "8 Co at 2.41 to 2.49 Å, 3 Ga at 2.80 Å and 3 Si at 2.80 Å", "Co1": "4 Mn (1 at 2.38 and 3 at 2.45 Å), 3 Si at 2.41 Å, 1 Ga at 2.49 Å and 6 Co (3 at 2.77 and 3 at 2.80 Å)", "Co2 and Co4": "4 Mn at 2.41 to 2.44 Å, 4 Si at 2.41 to 2.43 Å and 6 Co at 2.77 to 2.80 Å", "Co3": "1 Si at 2.38 Å, 4 Mn (3 at 2.41 and 1 at 2.49 Å), 3 Ga at 2.45 Å and 6 Co (3 at 2.80 and 3 at 2.87 Å)", "Ga": "8 Co (6 at 2.45 and 2 at 2.49 Å) and 6 Mn at 2.80 Å", "Si1 and Si2": "8 Co at 2.38 to 2.43 Å and 6 Mn at 2.79 to 2.81 Å"}, "shortest_distances_of_other_pairs_Å": {"Mn–Mn": 3.94, "Si–Si": 3.96, "Ga–Ga": 3.96, "Ga–Si": 3.97}, "lowest_mixture_of_other_formulas": [{"formula": "Co2MnSi", "space_group": "Fm-3m", "share_of_atoms": 0.5, "formation_energy_eV_per_atom": -0.49, "structure_is_from": "the Materials Project"}, {"formula": "Mn2Co4GaSi", "space_group": "R-3m", "share_of_atoms": 0.5, "formation_energy_eV_per_atom": -0.365, "structure_is_by_analogy": true}], "energy_above_that_mixture_meV_per_atom": 0}, "notes_on_the_results": {"notes": ["The formation energy is relative to antiferromagnetic δ-Mn (lower in r²SCAN than its usual form), ferromagnetic fcc Co (lower in r²SCAN than its usual form), α-Ga and diamond Si.", "The relaxed crystal is itself among the listed phases, one built by analogy with a form of Fe₄Co₈GaSi₃."]}, "run_times": {"relaxation_and_ground_state": ["The learned potential PET-OMat, first guess at the structure, which DFT may not use (16 atoms): 7 s on 4 vCPUs (Intel Xeon).", "r²SCAN single point, 25 runs (16 atoms, spin-polarised): from 11 s (64 k-points) to 2.9 min (1,352 k-points) on 4 vCPUs, summing to 14 min.", "r²SCAN single point, 28 runs (spin-polarised): from 12 s (32 atoms, 100 k-points, light settings) to 81 s (64 atoms, 100 k-points, light settings) on 16 vCPUs, summing to 11 min.", "r²SCAN relaxation (16 atoms, 256 k-points, spin-polarised, 5 steps): 77 s on 4 vCPUs (Intel Xeon Platinum 8488C).", "r²SCAN relaxation, 4 runs (spin-polarised): from 20 s (16 atoms, 256 k-points, 6 steps) to 63 s (32 atoms, 120 k-points, 6 steps) on 16 vCPUs (AMD EPYC), summing to 2.3 min.", "r²SCAN single point, with its SCF unconverged (16 atoms, 196 k-points, spin-polarised, light settings): 5.8 min on 4 vCPUs (AMD EPYC).", "r²SCAN single point (16 atoms, 196 k-points, spin-polarised, light settings): 1.7 min on 16 vCPUs (AMD EPYC).", "r²SCAN single point with band energies (16 atoms, 1,352 k-points, bands at 140 k-points, spin-polarised): 3.3 min on 4 vCPUs (Intel Xeon 6975P-C).", "r²SCAN single point with band energies (16 atoms, 1,352 k-points, bands at 13 k-points, spin-polarised): 4 s on one H100 GPU.", "Together these used 5.7 vCPU-hours and 4 s of an H100."]}}